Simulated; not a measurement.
{"formula": "LaB6", "space_group": "Pm-3m", "property": "relaxed structure and ground state", "method": {"name": "r²SCAN+D3", "program": "dft", "in_general": "The crystal is relaxed with density functional theory in a plane-wave PAW code, using r²SCAN+D3, with spin. That is r²SCAN, a meta-GGA functional, with the D3(BJ) correction for dispersion forces. DFT starts from a learned potential's guess (PET-MAD or PET-OMat) where that lies near the starting structure, and from the starting structure too where the guess goes far. A few collinear magnetic orders are tried wherever a moment survives, and the relaxation keeps the starting symmetry unless such an order lowers it. All this is at 0 K, for perfectly ordered crystals, without zero-point energy, spin–orbit coupling or a Hubbard U. D3 adds an attraction between pairs of atoms, whose strength goes by their elements and their numbers of neighbours. It is used with Becke–Johnson damping and without its three-body term. D4 has one, but its pair terms differ too, since they depend on charges and have other fitted numbers. In the binding between layers, chains or molecules, that difference outweighed the triples in about half of 38 crystals that we compared. For some elements the pairs' strength can change abruptly with the number of neighbours, which put steps of up to 75 meV per atom in the energies of their measured crystals as we scaled the cells. Such steps turned up with Cr, Mn, Fe, Co, Ni, Ge, Mo, Tc, Ru, Pd, In, Sn, W, Re, Tl and Pb, though seldom with some of them."}, "structure": {"cell": {"a": 4.138}, "sites": [["La", "1a", 0, 0, 0], ["B", "6f", 0.1999, 0.5, 0.5]], "relaxed_in": "r²SCAN+D3", "starting_structure": "a measured one from the Crystallography Open Database", "before_relaxation": {"space_group": "Pm-3m", "cell": {"a": 4.157}, "sites": [["La", "1a", 0, 0, 0], ["B", "6f", 0.1985, 0.5, 0.5]]}}, "values": {"volume_Å3_per_atom": 10.12, "density_g_per_cm3": 4.78, "formation_energy_eV_per_atom": -0.637, "band_gap_eV": 0.0, "magnetic_order": "none"}, "measured": ["Measured at an unlisted temperature: a = 4.157 Å (source paper unknown; COD 2104747). The relaxed volume is 1.4% smaller. In the measured cell, the relaxed fractional coordinates put every atom within 0.01 Å of its measured place."], "notes_on_the_results": {"notes": ["Relaxed LaB₆: space group Pm-3m, 7 atoms in the primitive cell, 10.12 Å³ per atom, 4.78 g/cm³", "Neighbours: La has 24 B at 3.04 Å. B has 5 B (1 at 1.65 and 4 at 1.76 Å) and 4 La at 3.04 Å.", "Formation energy: −0.637 eV per atom, from double hcp La (space group P6_3/mmc) and α-rhombohedral B (space group R-3m).", "Magnetism: no moments survive from a start with parallel spins.", "Band gap (r²SCAN+D3): none, so it is a metal. The density of states at the Fermi level, averaged over about 0.1 eV, is 0.11 per eV per atom."]}, "run_times": {"this_calculation": ["r²SCAN+D3 single point, 4 runs (7 atoms): from 1 s (500 k-points, light settings) to 4 s (1,372 k-points) on 4 vCPUs (AMD EPYC), summing to 11 s.", "r²SCAN+D3 relaxation (7 atoms, 500 k-points, 5 steps): 8 s on 4 vCPUs (AMD EPYC).", "r²SCAN+D3 single point with band energies (7 atoms, 686 k-points, bands at 118 k-points): 3 s on 4 vCPUs (AMD EPYC).", "s-dftd3, D3 dispersion energies at several volumes (7 atoms): 1 s on 4 vCPUs (AMD EPYC).", "Together these used 92 vCPU-seconds."]}}